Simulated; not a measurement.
{"material": "amorphous Hf₀.₉Al₀.₁O₁.₉₅ on 4H-SiC", "family": "amorphous insulators on GaN and silicon carbide", "design": {"channel": "4H-SiC", "host": "Hf", "guest": "Al", "share": 0.1, "nitrogen": 0}, "what": "one cell of amorphous Hf₀.₉Al₀.₁O₁.₉₅", "formula": "Al4Hf31O68", "method": "Quenched from the melt with the learned potential PET-MAD, which also gave the vibrations, and relaxed with its cell in r²SCAN (our DFT code). The gap with vibrations is from one snapshot, so its difference from the gap at rest is noisy. A gap is at Γ. It passes over one filled level for every 20 anions, and up to as many empty ones that are spread over fewer than ten atoms. The optical permittivity is from r²SCAN in VASP.", "check_against_measurements": {"summary": "Barriers for holes were compared with 18 photoemission values from three groups, mostly of simple oxides on GaN. A change of insulator within one group's values was 0.63 eV off, against 1.03 eV for predicting no change, but among the metal oxides alone it was hardly better than predicting no change. Barriers for electrons failed the same check (1.6 eV off, no better than no change), and oxynitrides, the interface's own dipole and the other properties are unchecked.", "properties": {"barrier for holes": {"bar": "missed, with an error in a change of 0.63 eV, where 0.5 was allowed and predicting no change gives 1.03", "least_change_taken_as_resolved": "0.65 eV"}}, "failed": {"barrier for electrons": "an error in a change of 1.63 eV, against a bar of 0.50 and 1.60 for predicting no change"}}, "known_limit": "Against 12 measured cases on GaN and SiC, ten of this method's conduction edges were within about 0.8 eV, as often high as low. MgO's was about 3 eV too low, and that of an oxide of Al and Ti 1.5 eV too high. So a change in the barrier for electrons between insulators was no better than predicting none.", "caveats": ["By our own rule, a cell is partly crystallised if its cations' strongest Bragg peak is over half a perfect crystal's. Glassy ones have 0.15 to 0.4 of it, and some lie between.", "The hybrid's gaps of these glasses can miss those of real films by about 2 eV either way. Silica's is 9.9 eV against a measured 8.9 (Afanas'ev and Stesmans, 2000), and MgO's barriers on GaN are 2.3 eV for holes and 0.1 for electrons, against a measured 1.2 and 2.8 (Supardan and colleagues, 2019)."], "quench_ps": 13.8, "partly_crystallised": false, "density_g_cm3": 8.36, "optical_permittivity_zz": 3.941, "gap_ev": {"r2scan": 4.482, "hse06": 5.574, "dielectric_dependent_pbe0": 6.365, "dielectric_dependent_pbe0_with_vibrations": 5.852}, "cations": {"Al": {"anions_around": 4.5, "median_bond_angstrom": 1.798}, "Hf": {"anions_around": 6.258, "median_bond_angstrom": 2.099}}, "largest_force_left_ev_angstrom": 0.03, "structure_from_learned_potential": {"lattice_angstrom": [[11.001, 0.0, 0.0], [0.0, 11.001, 0.0], [0.0, 0.0, 11.001]], "sites_fractional": [["Al", 0.454, 0.604, 0.7594], ["Hf", 0.9409, 0.3772, 0.2765], ["O", 0.7146, 0.5942, 0.8305], ["O", 0.8869, 0.5205, 0.1633], ["O", 0.3893, 0.0822, 0.1638], ["O", 0.5846, 0.9384, 0.7802], ["O", 0.6204, 0.4276, 0.5266], ["Hf", 0.283, 0.1549, 0.57], ["O", 0.275, 0.3036, 0.8894], ["O", 0.4117, 0.32, 0.1066], ["Al", 0.7361, 0.8273, 0.0999], ["O", 0.306, 0.0605, 0.7306], ["Hf", 0.9839, 0.465, 0.5649], ["O", 0.5554, 0.7374, 0.4415], ["Hf", 0.9692, 0.1359, 0.5334], ["Hf", 0.0485, 0.7981, 0.0431], ["Hf", 0.4417, 0.111, 0.3347], ["O", 0.6879, 0.6867, 0.0297], ["O", 0.4688, 0.5427, 0.0233], ["O", 0.7098, 0.3727, 0.8619], ["Hf", 0.4059, 0.8981, 0.1345], ["O", 0.7093, 0.7373, 0.2506], ["Hf", 0.1126, 0.0067, 0.7929], ["O", 0.694, 0.9723, 0.5393], ["O", 0.9302, 0.2118, 0.1728], ["Hf", 0.9295, 0.7738, 0.6098], ["O", 0.9866, 0.1583, 0.8935], ["O", 0.8928, 0.7982, 0.1416], ["O", 0.1227, 0.5762, 0.5107], ["O", 0.9089, 0.5204, 0.393], ["O", 0.5269, 0.9417, 0.3239], ["Al", 0.6376, 0.3682, 0.3758], ["O", 0.2876, 0.2057, 0.3782], ["Hf", 0.8063, 0.5238, 0.9802], ["O", 0.5901, 0.9071, 0.1015], ["Hf", 0.6164, 0.0493, 0.9707], ["Hf", 0.4145, 0.8518, 0.4474], ["O", 0.8515, 0.595, 0.6103], ["O", 0.348, 0.3044, 0.6192], ["O", 0.4049, 0.0353, 0.5031], ["O", 0.8661, 0.7888, 0.4315], ["Hf", 0.2055, 0.5772, 0.3459], ["Hf", 0.6634, 0.7686, 0.8514], ["O", 0.0734, 0.9571, 0.1614], ["O", 0.2553, 0.8128, 0.057], ["O", 0.0319, 0.0373, 0.4016], ["Hf", 0.0549, 0.1156, 0.0637], ["O", 0.5821, 0.5112, 0.3197], ["O", 0.4374, 0.718, 0.1723], ["O", 0.5067, 0.199, 0.9246], ["O", 0.9517, 0.9577, 0.6648], ["O", 0.3487, 0.571, 0.6372], ["Hf", 0.2168, 0.7144, 0.6228], ["O", 0.273, 0.5264, 0.1757], ["Hf", 0.5797, 0.6033, 0.1615], ["Hf", 0.0612, 0.5614, 0.861], ["O", 0.7812, 0.8072, 0.714], ["O", 0.0171, 0.9153, 0.9179], ["O", 0.5415, 0.2491, 0.3462], ["Hf", 0.7114, 0.4911, 0.6807], ["O", 0.9807, 0.3041, 0.4641], ["O", 0.2639, 0.5759, 0.854], ["Hf", 0.3074, 0.6343, 0.0353], ["O", 0.2911, 0.9087, 0.3109], ["O", 0.6667, 0.4494, 0.0838], ["O", 0.1216, 0.6263, 0.0225], ["O", 0.4226, 0.9821, 0.9602], ["O", 0.9249, 0.6641, 0.9333], ["Hf", 0.1119, 0.894, 0.3356], ["Hf", 0.3944, 0.9112, 0.7861], ["Hf", 0.7574, 0.9953, 0.7048], ["O", 0.1865, 0.2267, 0.1246], ["O", 0.7491, 0.8993, 0.9496], ["O", 0.685, 0.1529, 0.0964], ["O", 0.3169, 0.6949, 0.4368], ["O", 0.775, 0.0196, 0.2934], ["O", 0.1061, 0.4386, 0.7131], ["O", 0.8317, 0.1583, 0.6488], ["O", 0.0755, 0.7147, 0.278], ["O", 0.1105, 0.1439, 0.6413], ["O", 0.119, 0.4123, 0.2949], ["Hf", 0.2883, 0.4087, 0.7517], ["Hf", 0.3372, 0.1724, 0.9989], ["Al", 0.7784, 0.1623, 0.2212], ["Hf", 0.8531, 0.259, 0.8169], ["O", 0.7348, 0.119, 0.8451], ["O", 0.1113, 0.8243, 0.5178], ["O", 0.0536, 0.6824, 0.7151], ["O", 0.3808, 0.8184, 0.624], ["O", 0.4754, 0.4504, 0.8058], ["O", 0.3482, 0.464, 0.3874], ["Hf", 0.8877, 0.6705, 0.283], ["Hf", 0.7, 0.887, 0.3838], ["O", 0.861, 0.3786, 0.6748], ["O", 0.4719, 0.736, 0.8514], ["Hf", 0.2881, 0.3428, 0.2402], ["O", 0.5725, 0.6176, 0.6491], ["Hf", 0.5398, 0.3774, 0.967], ["Hf", 0.4863, 0.5692, 0.4834], ["O", 0.1949, 0.0653, 0.9486], ["O", 0.943, 0.422, 0.9098], ["O", 0.7706, 0.3006, 0.3151], ["O", 0.2132, 0.8491, 0.7735]]}, "structure_after_r2scan": {"lattice_angstrom": [[10.897, 0.054, -0.37], [0.054, 11.085, -0.039], [-0.37, -0.039, 11.077]], "sites_fractional": [["Al", 0.4802, 0.5992, 0.76], ["Hf", 0.9438, 0.3841, 0.2726], ["O", 0.6555, 0.5789, 0.8195], ["O", 0.8843, 0.5212, 0.1546], ["O", 0.3781, 0.0739, 0.1744], ["O", 0.5912, 0.9409, 0.7845], ["O", 0.6353, 0.4287, 0.5074], ["Hf", 0.2473, 0.1455, 0.5603], ["O", 0.3267, 0.3033, 0.8929], ["O", 0.4173, 0.3211, 0.1231], ["Al", 0.7431, 0.8142, 0.0966], ["O", 0.2996, 0.0614, 0.7262], ["Hf", 0.9812, 0.4577, 0.5608], ["O", 0.574, 0.7443, 0.4267], ["Hf", 0.9445, 0.1217, 0.517], ["Hf", 0.0601, 0.8308, 0.0492], ["Hf", 0.4381, 0.1163, 0.3456], ["O", 0.6914, 0.6762, 0.024], ["O", 0.4486, 0.5439, 0.0133], ["O", 0.7089, 0.3651, 0.8507], ["Hf", 0.4209, 0.8969, 0.1398], ["O", 0.716, 0.7344, 0.242], ["Hf", 0.1219, 0.0208, 0.7989], ["O", 0.6497, 0.9545, 0.5299], ["O", 0.9518, 0.2136, 0.189], ["Hf", 0.9256, 0.7708, 0.604], ["O", 0.9922, 0.1672, 0.8943], ["O", 0.9032, 0.8003, 0.1408], ["O", 0.1228, 0.5772, 0.5187], ["O", 0.909, 0.5232, 0.3882], ["O", 0.5241, 0.9453, 0.3169], ["Al", 0.6458, 0.3631, 0.3616], ["O", 0.2921, 0.2203, 0.3694], ["Hf", 0.7907, 0.5079, 0.9675], ["O", 0.6043, 0.9012, 0.1079], ["Hf", 0.6386, 0.039, 0.9727], ["Hf", 0.4297, 0.8569, 0.4594], ["O", 0.8473, 0.5932, 0.6058], ["O", 0.2802, 0.3065, 0.6138], ["O", 0.3941, 0.0413, 0.5029], ["O", 0.8614, 0.785, 0.4253], ["Hf", 0.2049, 0.583, 0.3635], ["Hf", 0.6843, 0.7617, 0.8442], ["O", 0.0764, 0.9767, 0.1733], ["O", 0.2547, 0.8203, 0.0642], ["O", 0.1046, 0.0609, 0.4363], ["Hf", 0.0598, 0.1317, 0.0649], ["O", 0.5916, 0.5053, 0.299], ["O", 0.441, 0.7142, 0.1707], ["O", 0.5325, 0.1922, 0.9623], ["O", 0.9212, 0.9563, 0.6242], ["O", 0.3228, 0.5904, 0.6962], ["Hf", 0.2173, 0.7281, 0.6347], ["O", 0.2556, 0.5368, 0.1843], ["Hf", 0.5794, 0.5991, 0.1425], ["Hf", 0.0386, 0.5636, 0.8568], ["O", 0.7772, 0.8089, 0.7027], ["O", 0.0166, 0.925, 0.9091], ["O", 0.5604, 0.2347, 0.356], ["Hf", 0.7108, 0.4907, 0.6675], ["O", 0.9738, 0.2972, 0.4644], ["O", 0.2238, 0.5321, 0.8988], ["Hf", 0.2854, 0.6328, 0.0451], ["O", 0.2938, 0.8933, 0.3243], ["O", 0.6536, 0.4425, 0.0681], ["O", 0.0894, 0.658, 0.0138], ["O", 0.4332, 0.983, 0.9668], ["O", 0.8698, 0.6456, 0.8812], ["Hf", 0.1204, 0.9047, 0.3472], ["Hf", 0.4019, 0.9136, 0.7914], ["Hf", 0.7431, 0.9959, 0.687], ["O", 0.1903, 0.2448, 0.1137], ["O", 0.76, 0.8864, 0.9549], ["O", 0.7383, 0.1012, 0.111], ["O", 0.3375, 0.6899, 0.4505], ["O", 0.8251, 0.0474, 0.3634], ["O", 0.0892, 0.4447, 0.7176], ["O", 0.8145, 0.1585, 0.6356], ["O", 0.0829, 0.7199, 0.2901], ["O", 0.0827, 0.1364, 0.6537], ["O", 0.1209, 0.4188, 0.3078], ["Hf", 0.2782, 0.4156, 0.7569], ["Hf", 0.352, 0.1704, 0.0151], ["Al", 0.8088, 0.1549, 0.2411], ["Hf", 0.8507, 0.2555, 0.8056], ["O", 0.7452, 0.1094, 0.8411], ["O", 0.1026, 0.8251, 0.5173], ["O", 0.0551, 0.6936, 0.7195], ["O", 0.3794, 0.8327, 0.6257], ["O", 0.4703, 0.4406, 0.7875], ["O", 0.3596, 0.4684, 0.3864], ["Hf", 0.8965, 0.6703, 0.2763], ["Hf", 0.6991, 0.8823, 0.3778], ["O", 0.8575, 0.3774, 0.6674], ["O", 0.4869, 0.7419, 0.8384], ["Hf", 0.2876, 0.3528, 0.2409], ["O", 0.5533, 0.6037, 0.6211], ["Hf", 0.5173, 0.3741, 0.9536], ["Hf", 0.5034, 0.5732, 0.4482], ["O", 0.2025, 0.0722, 0.9566], ["O", 0.9396, 0.4167, 0.9151], ["O", 0.7757, 0.3036, 0.298], ["O", 0.22, 0.8542, 0.7831]]}, "run_times": ["r²SCAN and HSE06 on the channel's crystal in our DFT code (8 atoms): 8 s on 16 vCPUs (Intel Xeon).", "melt, quench and vibrations of the glass with PET-MAD, 6 runs (103 atoms): 2,058 to 2,235 s each on 4 vCPUs (AMD EPYC).", "r²SCAN relaxation of the glass in our DFT code, 6 runs (103 atoms): 117 to 565 s each on 16 vCPUs (AMD EPYC, Intel Xeon).", "levels of the glass in our DFT code, once with HSE06 and twice with dielectric-dependent PBE0, 6 runs (103 atoms): 446 to 1,844 s each on 16 vCPUs (AMD EPYC, Intel Xeon).", "melt and quench of the insulator on the channel with PET-MAD, 10 runs (283 atoms): 1,104 to 4,761 s each on 16 vCPUs (AMD EPYC, Intel Xeon).", "r²SCAN relaxation of the stack in our DFT code, 10 runs (379 atoms): 245 to 524 s each on 16 vCPUs (AMD EPYC, Intel Xeon)."]}